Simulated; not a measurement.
{"formula": "Ba5Sr6Ca2", "space_group": "Pbam", "property": "a calculation that gave no result", "of": {"calculation": "relaxation and ground state"}, "method": {"name": "r²SCAN", "program": "dft"}, "structure": {"cell": {"a": 13.96, "b": 24.904, "c": 4.304}, "sites": [["Ba", "2a", 0, 0, 0], ["Ba", "4g", 0.0437, 0.2906, 0], ["Ba", "4g", 0.1973, 0.578, 0], ["Sr", "4g", 0.191, 0.8721, 0], ["Sr", "4h", 0.0583, 0.1463, 0.5], ["Sr", "4h", 0.082, 0.4354, 0.5], ["Ca", "4h", 0.2059, 0.734, 0.5]], "relaxed_in": null, "starting_structure": "a calculated one from the Alexandria database"}, "notes_on_the_results": {"notes": ["The electrons settled in another state when the bands were calculated."]}, "run_times": {"relaxation_and_ground_state": ["The learned potential PET-MAD, first guess at the structure, which DFT may not use (26 atoms): 20 s on 4 vCPUs (AMD EPYC).", "r²SCAN single point (26 atoms, 8 k-points, spin-polarised): 2.9 min on 4 vCPUs (AMD EPYC).", "r²SCAN single point, 7 runs (light settings): from 9 s (26 atoms, 24 k-points) to 13 min (52 atoms, 12 k-points, spin-polarised) on 16 vCPUs, summing to 27 min.", "r²SCAN relaxation, 8 runs (26 atoms): from 41 s (60 k-points, 2 steps) to 47 min (72 k-points, spin-polarised, 15 steps) on 16 vCPUs, summing to 1.9 h.", "r²SCAN relaxation, with its SCF unconverged (26 atoms, 24 k-points, spin-polarised): 3.3 min on 16 vCPUs (AMD EPYC).", "r²SCAN relaxation (26 atoms, 24 k-points, spin-polarised, 19 steps): 1.8 h on 32 vCPUs (AMD EPYC).", "r²SCAN single point (26 atoms, 24 k-points, spin-polarised, light settings): 5.7 min on 16 vCPUs (Intel Xeon).", "r²SCAN single point with band energies, 2 runs (26 atoms, 72 k-points, bands at 62 k-points, spin-polarised): 17 min each on 16 vCPUs (Intel Xeon).", "r²SCAN single point with band energies, with its SCF unconverged (26 atoms, 72 k-points, bands at 62 k-points, spin-polarised): 48 min on 16 vCPUs (Intel Xeon).", "r²SCAN single point with band energies (26 atoms, 72 k-points, bands at 62 k-points, spin-polarised): 29 min on 32 vCPUs (AMD EPYC).", "Together these used 136 vCPU-hours."]}}